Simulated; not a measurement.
{"formula": "MnS", "space_group": "F-43m", "property": "relaxed structure and ground state", "method": {"name": "rev-vdW-DF2", "program": "VASP 6.6.1", "in_general": "The crystal is relaxed with density functional theory in VASP, a plane-wave PAW code, using rev-vdW-DF2, a nonlocal van der Waals functional, with spin. DFT starts from a learned potential's guess (PET-MAD or PET-OMat) where that lies near the starting structure, and from the starting structure too where the guess goes far. A few collinear magnetic orders are tried wherever a moment survives, and the relaxation keeps the starting symmetry unless such an order lowers it. All this is at 0 K, for perfectly ordered crystals, without zero-point energy, spin–orbit coupling or a Hubbard U. VASP gives the energies, forces and stresses, and our own optimiser moves the atoms and the cell, with the stress corrected for the finite cutoff.", "caveats": ["This functional's exchange is a GGA's, which makes a magnetic insulator's gap far too narrow, or closes it. In our test rev-vdW-DF2 gave NiCl₂ 1.0 eV, where HSE06 gave 4.2."]}, "notes": ["This functional's exchange is a GGA's, which makes a magnetic insulator's gap far too narrow, or closes it. In our test rev-vdW-DF2 gave NiCl₂ 1.0 eV, where HSE06 gave 4.2."], "structure": {"cell": {"a": 5.432}, "sites": [["Mn", "4a", 0, 0, 0], ["S", "4c", 0.25, 0.25, 0.25]], "relaxed_in": "rev-vdW-DF2", "starting_structure": "a measured one from the Crystallography Open Database", "before_relaxation": {"space_group": "F-43m", "cell": {"a": 5.6}, "sites": [["Mn", "4a", 0, 0, 0], ["S", "4c", 0.25, 0.25, 0.25]]}}, "values": {"volume_Å3_per_atom": 20.03, "density_g_per_cm3": 3.61, "formation_energy_eV_per_atom": -0.645, "band_gap_eV": 0.93, "least_direct_gap_eV": 1.18, "magnetic_order": "antiferromagnetic", "net_spin_moment_μB_per_formula_unit": 0.0, "largest_atomic_spin_moment_μB": 3.76}, "measured": ["Measured at an unlisted temperature: a = 5.600 Å (Wyckoff, Crystal Structures, volume 1, 1963; COD 9008854). The relaxed volume is 8.7% smaller."], "notes_on_the_results": {"notes": ["Relaxed MnS: space group F-43m, 2 atoms in the primitive cell, 20.03 Å³ per atom, 3.61 g/cm³", "Neighbours: Mn has 4 S at 2.35 Å [MnS₄ tetrahedron]. S has 4 Mn at 2.35 Å. The shortest Mn–Mn distance is 3.84 Å.", "Formation energy: −0.645 eV per atom, from antiferromagnetic γ-Mn (space group I4/mmm, not its usual form) and orthorhombic S₈ (space group Fddd).", "Magnetism: antiferromagnetic, with no net moment. Spins are opposed in 2/3 of the Mn–Mn pairs at 3.84 Å and in 1/3 at 5.43 Å. The moments within atomic spheres, whose radii are about 0.4 of each atom's shortest bond and so grow with it, are Mn ±3.76 μB.", "This is the lowest state found from five collinear starts. On the structure relaxed from parallel spins, rougher runs with fewer k-points give the states these energies in meV per Mn, by the share of Mn–Mn pairs that are opposed: this order (2/3 at 3.95 Å and 1/3 at 5.59 Å), −311; 2/3 at 3.95 Å and none at 5.59 Å, −304; 7/12 at 3.95 Å and half at 5.59 Å, −277; half at 3.95 Å and all at 5.59 Å, −237; parallel, 0. With each relaxed and with the full k-points, this state lies 361 meV per Mn below parallel spins. In the list, the state at 0 is a metal.", "This order strains the crystal by up to 1.0%, which is averaged out in the structure above.", "Band gap (rev-vdW-DF2): 0.93 eV, indirect. The least direct gap is 1.18 eV. That is in the zone of the magnetic cell, which is 4 times as large as the crystal's primitive cell and folds its bands."]}, "run_times": {"this_calculation": ["VASP, rev-vdW-DF2 single point, 10 runs (spin-polarised): from 13 s (2 atoms, 5×5×5 k-mesh, light settings) to 2.2 min (8 atoms, 256 k-points, light settings) on 16 vCPUs, summing to 11 min.", "The learned potential PET-OMat, finite-difference Hessian to precondition DFT's relaxation, 7 runs: from 8 s (2 atoms) to 10 s (4 atoms) on 4 vCPUs (AMD EPYC), summing to 61 s.", "VASP, rev-vdW-DF2 relaxation, 7 runs (spin-polarised): from 42 s (2 atoms, 1,024 k-points, 2 steps) to 3.1 min (8 atoms, 32 k-points, 4 steps) on 16 vCPUs (AMD EPYC), summing to 15 min.", "VASP, rev-vdW-DF2 single point with band energies (8 atoms, 128 k-points, bands at 111 k-points, spin-polarised): 4.0 min on 16 vCPUs (AMD EPYC).", "Together these used 8.1 vCPU-hours."]}}